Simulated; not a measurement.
{"formula": "BaAs", "space_group": "P-62m", "property": "Raman spectrum", "method": {"name": "harmonic modes at Γ, from force constants by displacements in r²SCAN+rVV10, and Born charges and Raman tensors by perturbation theory in r²SCAN, with Placzek's formula for a powder's areas at 532 nm and 300 K, off resonance", "program": "The DFT code, with our own scripts for the modes, their symmetries and their areas", "known_error": "In our tests on 40 insulators, half of 110 measured Raman lines were met within 1.4%, and nine in ten within 7%."}, "notes": ["Strongest means of largest area. Widths aren't calculated, and a narrow line may stand taller.", "Only a few kinds of bond are examined in naming a mode's motion, so it may also stretch others.", "Polar modes are given at their transverse frequencies, with only the Raman area that is scattered within about 15 cm⁻¹ of those. Their longitudinal and oblique waves scatter at other frequencies, and are left out of the lines, the total and the shares.", "Stability away from Γ wasn't calculated."], "caution": "Some of these results are doubtful; see the notes after them.", "values": {"lines_allowed_by_symmetry": 15, "strongest_line_cm-1": null, "strongest_line_percent_of_area": null, "strongest_line_efficiency_1e-9_per_cm_per_sr": null, "total_efficiency_1e-9_per_cm_per_sr": null, "lines": [{"frequency_cm-1": 67, "symmetry": "E″", "area_percent_of_strongest": null, "kinetic_energy_and_motion": "Ba 66%, As 34%"}, {"frequency_cm-1": 73, "symmetry": "E″", "area_percent_of_strongest": null, "kinetic_energy_and_motion": "Ba 85%, As 15%"}, {"frequency_cm-1": 80, "symmetry": "A1′", "area_percent_of_strongest": null, "kinetic_energy_and_motion": "Ba 99%"}, {"frequency_cm-1": 80, "symmetry": "E′", "area_percent_of_strongest": null, "kinetic_energy_and_motion": "Ba 93%"}, {"frequency_cm-1": 83, "symmetry": "E′", "area_percent_of_strongest": null, "kinetic_energy_and_motion": "Ba 71%, As 29%"}, {"frequency_cm-1": 88, "symmetry": "E′", "area_percent_of_strongest": null, "kinetic_energy_and_motion": "Ba 80%, As 20%"}, {"frequency_cm-1": 96, "symmetry": "E″", "area_percent_of_strongest": null, "kinetic_energy_and_motion": "As 83%, Ba 17%; turns As₂ groups"}, {"frequency_cm-1": 113, "symmetry": "E″", "area_percent_of_strongest": null, "kinetic_energy_and_motion": "As 92%; turns As₂ groups"}, {"frequency_cm-1": 114, "symmetry": "A1′", "area_percent_of_strongest": null, "kinetic_energy_and_motion": "Ba 99%"}, {"frequency_cm-1": 121, "symmetry": "E″", "area_percent_of_strongest": null, "kinetic_energy_and_motion": "As 76%, Ba 24%; turns As₂ groups"}, {"frequency_cm-1": 127, "symmetry": "E′", "area_percent_of_strongest": null, "kinetic_energy_and_motion": "As 77%, Ba 23%; shifts As₂ groups"}, {"frequency_cm-1": 133, "symmetry": "E′", "area_percent_of_strongest": null, "kinetic_energy_and_motion": "As 71%, Ba 29%; shifts As₂ groups"}, {"frequency_cm-1": 140, "symmetry": "E′", "area_percent_of_strongest": null, "kinetic_energy_and_motion": "As 60%, Ba 40%; shifts As₂ groups"}, {"frequency_cm-1": 210, "symmetry": "A1′", "area_percent_of_strongest": null, "kinetic_energy_and_motion": "As 99%; stretches As–As"}, {"frequency_cm-1": 246, "symmetry": "A1′", "area_percent_of_strongest": null, "kinetic_energy_and_motion": "As 99%; stretches As–As"}], "optical_modes_by_where_symmetry_allows_them": {"Raman": "4A1′ + 5E″", "infrared": "3A2″", "Raman and infrared": "6E′", "neither Raman nor infrared": "A1″ + 3A2′"}, "mean_electronic_permittivity": 7.3}, "structure": {"cell": {"a": 8.707, "c": 6.535}, "sites": [["Ba", "3f", 0.3066, 0, 0], ["Ba", "3g", 0.6424, 0, 0.5], ["As", "2e", 0, 0, 0.3108], ["As", "4h", "1/3", "2/3", 0.1951]], "relaxed_in": "r²SCAN+rVV10", "starting_structure": "a calculated one, made by putting other elements into a structure from the Materials Project or the Crystallography Open Database and relaxing it with the learned potential PET-OMat"}, "ground_state": {"method": "r²SCAN+rVV10", "program": "dft", "energy_above_hull_meV_per_atom": 1, "magnetic_order": "none"}, "notes_on_the_results": {"notes": ["In r²SCAN+rVV10 the least direct gap is only 0.68 eV, under our limit of 0.7 eV, below which a response of third order depends strongly on the gap, and may not be converged. So the lines' areas are unsettled, and nothing that rests on them counts as a value.", "By the unsettled areas, the line of largest area, at 210 cm⁻¹ and of symmetry A1′, has an efficiency of 2444 × 10⁻⁹ per cm and steradian, and 39% of the area of all the transverse lines. Together, they have 6245 × 10⁻⁹ per cm and steradian.", "The line at 67 cm⁻¹ is 73% as strong as the strongest, so the calculation's error could make them change places.", "In the vibration at 210 cm⁻¹, with the largest move of an atom taken as 0.1 Å, the first-order changes of length include 0.00 to +0.20 Å for As–As (2.47 to 2.55 Å long, and changing most at 2.55) and −0.06 to +0.04 Å for Ba–As (3.28 to 3.44 Å long, and changing most at 3.44).", "For the three strongest lines by the unsettled areas, the sites with at least 15% of the kinetic energy are: As2 (99%) in the A1′ line at 210 cm⁻¹; Ba1 (53%) and As1 (22%) in the E″ line at 67 cm⁻¹; Ba2 (65%) and Ba1 (33%) in the A1′ line at 80 cm⁻¹. An element's sites are numbered in the structure's order.", "With a least direct gap of only 0.68 eV in r²SCAN+rVV10, the Raman strengths are rough, and in our test a gap of 1.2 eV gave ZnO the wrong strongest line. They grow fast as a gap narrows, so any error in the gap shows in them, and a laser of 2.33 eV that is near the real gap, or above it, gives other strengths, by resonance.", "The remaining notes are on the crystal's structure and ground state.", "At its size, the gap in r²SCAN+rVV10 is typically 20 to 40% too narrow, by our tests, and can be under half the real one."]}, "run_times": {"this_property": ["r²SCAN+rVV10 finite-difference Γ-point phonons with their ground state (12 atoms, 150 k-points): 2.2 min on 16 vCPUs (AMD EPYC).", "r²SCAN DFPT permittivity and Born charges with their ground state (12 atoms, 150 k-points, further k-points of its own for the field's response): 77 s on 16 vCPUs (AMD EPYC).", "r²SCAN DFPT Raman tensors and χ⁽²⁾ with their ground state (12 atoms, 36 k-points, 175-point k-mesh for the density and further k-points of its own for the field's response): 10 min on 16 vCPUs (AMD EPYC).", "Together these used 3.6 vCPU-hours."]}}